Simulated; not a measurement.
{"formula": "ZrP2S7", "space_group": "Fddd", "property": "vacancy", "of": {"defect": "Zr vacancy", "charge": 0}, "method": {"name": "r²SCAN+rVV10 supercell, relaxed in a fixed cell", "program": "dft", "known_error": "In 25 pure metals the vacancy's energy was 0.3 eV from the measured one on average and up to 1.1 eV off, and five vacancies other than O's in compounds with a gap were 0.2 to 1.1 eV too low; no alloy or metallic compound was checked, and of magnetic compounds only two oxides, whose O vacancies were 0.3 and 0.9 eV too high."}, "notes": ["Only the neutral defect was calculated, though in a crystal with a gap a charged one may cost less.", "The remaining notes are on the crystal's structure and ground state.", "The gap in r²SCAN+rVV10 is typically 20 to 30% too narrow, by our tests."], "structure": {"origin_choice": 2, "cell": {"a": 8.622, "b": 14.912, "c": 29.794}, "sites": [["Zr", "16g", 0.125, 0.125, 0.0152], ["P", "32h", 0.1294, 0.317, 0.182], ["S", "16f", 0.125, 0.4011, 0.125], ["S", "32h", 0.0318, 0.2836, 0.4242], ["S", "32h", 0.0751, 0.0039, 0.9474], ["S", "32h", 0.0889, 0.3441, 0.732]], "relaxed_in": "r²SCAN+rVV10", "starting_structure": "a calculated one from the Materials Project"}, "values": {"formation_energy_with_its_atom_put_in_its_element_eV": null, "element_as": null, "change_of_net_moment_muB": null}, "ground_state": {"method": "r²SCAN+rVV10", "program": "dft", "energy_above_hull_meV_per_atom": 0, "magnetic_order": "none"}, "notes_on_the_results": {"notes": ["Its energy isn't settled. Of the 101 atoms over 5.0 Å away, it moves 1 by more than the 0.5 Å that is allowed. The largest such move is S's 0.63 Å, so the supercell may be too small for it, or the crystal unstable. In a supercell of 120 atoms that repeats every 14.9 Å, the calculation gave 8.09 eV for the vacancy, against ω-Zr (space group P6/mmm, lower in r²SCAN+rVV10 than its usual form). A lone vacancy's energy in this crystal may be very different, so nothing here counts as a value. A learned potential (PET-OMat) gave DFT its first guess. Ten further starting structures for DFT had a new bond or two between the vacancy's anions, or one anion moved into the empty site. One of the second kind gave the lowest form."]}, "run_times": {"this_property": ["The learned potential PET-OMat, relaxations of a supercell with a vacancy (119 atoms, 1 defect position): 2.3 min on 16 vCPUs (AMD EPYC).", "r²SCAN+rVV10 relaxation in a fixed cell, 17 runs (3 k-points): from 55 s (119 atoms, 8 steps) to 3.9 min (119 atoms, spin-polarised, 12 steps) on 16 vCPUs (AMD EPYC), summing to 30 min.", "r²SCAN+rVV10 single point, 33 runs: from 10 s (40 atoms, 27 k-points) to 81 s (119 atoms, 3 k-points, spin-polarised) on 16 vCPUs (AMD EPYC), summing to 28 min.", "r²SCAN+rVV10 single point (40 atoms, 9 k-points): 19 s on 4 vCPUs (AMD EPYC).", "Together these used 16 vCPU-hours.", "Its runs, timed or not, include those on the perfect crystal, but not any shared ones behind its element's energy."]}}